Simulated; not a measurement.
{"reaction": "Ta(NtBu)(OEt)3 → Ta(NtBu)(OEt)2 + OEt", "what": "Loss of OEt from (tert-butylimido)triethoxotantalum as a radical, in the gas", "ligands": {"NtBu": "tert-butylimido", "OEt": "ethoxo"}, "about": "Each species is calculated as one uncharged molecule in vacuum, in its lowest form found, whatever its form in a real solid, liquid or vapour. Molecules are chosen to fill series, and some have never been made.", "series": ["Loss of OEt from M(NtBu)(OEt)3 as a radical, in the gas", "Loss of X from Ta(NtBu)X3 as a radical, in the gas", "Loss of OEt from Ta(OEt)3Z (Z doubly bound) as a radical, in the gas"], "method": {"program": "The DFT code, in Gaussian basis sets, with all electrons and scalar relativity (X2C).", "structures": "Shapes, conformers and spins were searched with the learned potential OrbMol-v2. The lowest few of each spin were then relaxed in PBE0-D3(BJ), which also gave the harmonic vibrations. That used x2c-TZVPPall on C and H, and the energies' basis on other atoms.", "energies": "Single points on those structures, each with a search for lower electronic states, in x2c-TZVPPall (quadruple zeta from K on) with added diffuse functions, and with no counterpoise correction. Open shells are unrestricted, and so is a singlet where that lowers it. Each species has the spin that is lowest in ωB97M-V, which is the main method. ωB97M(2) is a double hybrid. Its second-order term can fail badly for a partly filled d shell, above all in the first row.", "CCSD(T)": "On restricted Hartree–Fock orbitals, in x2c-TZVPPall, plus MP2's change on going to x2c-QZVPPall with added diffuse functions. Hf to Hg instead have cc-pwCVTZ-PP and cc-pwCVQZ-PP, with core potentials. The valence is correlated, with any shells just under it, and the rest is frozen. It isn't extrapolated to a complete basis.", "thermal_terms": "An ideal gas at 1 bar, of rigid rotors with PBE0-D3(BJ)'s unscaled harmonic vibrations. The entropy of modes under about 100 cm⁻¹ is damped by Grimme's formula. Only one conformer counts, so entropies and free energies of floppy molecules are rough. All the methods share these terms, and the spin–orbit shift.", "charges_and_bond_orders": "Intrinsic charges and spin populations come from the DFT code's own form of intrinsic atomic orbitals, and bond orders are Wiberg–Mayer indices in similar orbitals.", "spin_orbit_coupling": "Its shift is that of self-consistent two-component PBE0, in a triple-zeta basis with spin–orbit core potentials on heavy atoms. A light degenerate radical has its first-order lowering instead, and a free F, Cl or Br atom has its hydride's shift plus that lowering (an atom's from the DFT code's built-in PBE atom)."}, "check_against_measurements": "This reaction counts as unchecked, as the check had too few cases like it. On 30 measured transition metals' bond enthalpies (nearly all to F, Cl or methyl, and none of them to Zr or Hf), ωB97M-V is off by a mean of 18 kJ/mol (4.8%), and passes the marks that were set beforehand.", "check_of_the_search": "Of 139 random reactions that were searched again, with 2.5 times the effort and other random starts, 0 of 263 species and 2 of 32 saddles came out over 4 kJ/mol lower. The largest fall in a barrier was 41 kJ/mol (13%). The reaction enthalpies moved by a mean of 0.1 kJ/mol (0.04%). That leaves out 1 whose repeat hadn't ended.", "products_less_reactants": {"enthalpy_at_298_K_kJ_per_mol": {"ωB97M-V": 466.6, "PBE0-D3(BJ)": 454.4, "r²SCAN-D4": 453.4, "ωB97M(2)": 475.5, "CCSD(T)": 480.5}, "agreement": "The 5 values agree on its sign. They span 27 kJ/mol, or 6% of ωB97M-V's.", "its_parts_kJ_per_mol": {"ωB97M-V electronic energy": 481.5, "spin–orbit shift": -0.3, "PBE0-D3(BJ) zero-point energy": -17.1, "heating to 298 K": 2.5}, "PBE0-D3(BJ)_entropy_at_298_K_J_per_mol_K": 217, "ωB97M-V_Gibbs_energy_at_1_bar_kJ_per_mol": {"298 K": 402, "500 K": 355, "700 K": 309}, "D3(BJ)_dispersion's_part_of_PBE0's_value_kJ_per_mol": 19.4}, "the_broken_bond_in_PBE0-D3(BJ)": {"ligand": "OEt", "distances_Å": {"Ta–O": 1.898}, "bond_order": 0.92, "relaxed_force_constant_N_per_m": 390, "ligand's_intrinsic_charge_e": -0.38, "ligand's_Bader_charge_e": -0.62, "electronic_energy_to_part_the_unrelaxed_fragments_kJ_per_mol": 499, "their_relaxation_afterwards_kJ_per_mol": {"the rest": -24, "the ligand": -6}}, "ceilings_on_the_rate": {"method": "A rough ceiling, as no path was searched: the equilibrium constant, times the rate at which the two products would rejoin if every collision of hard spheres 5 Å across did so, and at most kT/h. A barrier to rejoining, a change of spin or the need to line up makes the real rate lower, perhaps by powers of ten. It's the forward rate alone, in the high-pressure limit, so a small molecule at a reactor's pressure can be far slower, and a surface far faster. The rates aren't checked against measurements, and an error of 10 kJ/mol changes one 8-fold at 300 °C. The methods share their entropies, whose error can be tenfold too, and isn't in the spread.", "200 °C": {"log10_of_the_rate_per_s": {"ωB97M-V": -30.1, "PBE0-D3(BJ)": -28.8, "r²SCAN-D4": -28.7, "ωB97M(2)": -31.1, "CCSD(T)": -31.7}, "spread_across_methods_in_powers_of_ten": 3.0, "in_ωB97M-V": {"set_by": "the products' parting", "ΔH_kJ_per_mol": 466, "log10_of_the_prefactor_of_exp(−ΔH/RT)_per_s": 21.3}}, "300 °C": {"log10_of_the_rate_per_s": {"ωB97M-V": -21.1, "PBE0-D3(BJ)": -20.0, "r²SCAN-D4": -19.9, "ωB97M(2)": -21.9, "CCSD(T)": -22.4}, "spread_across_methods_in_powers_of_ten": 2.5, "in_ωB97M-V": {"set_by": "the products' parting", "ΔH_kJ_per_mol": 465, "log10_of_the_prefactor_of_exp(−ΔH/RT)_per_s": 21.3}}, "400 °C": {"log10_of_the_rate_per_s": {"ωB97M-V": -14.8, "PBE0-D3(BJ)": -13.8, "r²SCAN-D4": -13.7, "ωB97M(2)": -15.5, "CCSD(T)": -15.8}, "spread_across_methods_in_powers_of_ten": 2.1, "in_ωB97M-V": {"set_by": "the products' parting", "ΔH_kJ_per_mol": 464, "log10_of_the_prefactor_of_exp(−ΔH/RT)_per_s": 21.2}}}, "species": [{"species": "Ta(NtBu)(OEt)3", "name": "(tert-butylimido)triethoxotantalum", "formula": "C10H24NO3Ta", "spin": "singlet", "starts_relaxed": {"by the learned potential": 48, "by DFT, until clearly higher": 2}, "in_PBE0-D3(BJ)": {"bonds_to_the_centre": [{"ligand": "NtBu", "count": 1, "distances_Å": {"Ta–N": 1.767}, "bond_order": 1.98, "relaxed_force_constant_N_per_m": 762, "ligand's_intrinsic_charge_e": -0.49}, {"ligand": "OEt", "count": 3, "distances_Å": {"Ta–O": 1.898}, "bond_order": 0.92, "relaxed_force_constant_N_per_m": 390, "ligand's_intrinsic_charge_e": -0.38}], "angles_degrees": {"N–Ta–O": [108, 109], "O–Ta–O": [110]}, "centre's_charge_e": {"intrinsic": 1.6, "Bader": 2.75}, "dipole_moment_D": 1.31, "highest_filled_level_eV": -6.86, "orbital_gap_eV": 6.58, "zero_point_energy_kJ_per_mol": 886.2, "entropy_at_298_K_J_per_mol_K": 643, "strongest_harmonic_infrared_bands_[cm⁻¹,km/mol]": [[557, 281], [1156, 870], [1360, 246], [3022, 196], [3130, 177]], "atoms_Å": "Ta 0.000 0.000 0.000; C -2.757 2.045 -1.986; C -2.464 0.545 -1.960; C -3.697 -0.212 -1.468; C -2.092 0.068 -3.364; N -1.371 0.296 -1.075; H -3.010 2.398 -0.985; H -1.880 2.596 -2.331; H -3.592 2.269 -2.655; H -3.959 0.108 -0.458; H -3.498 -1.285 -1.446; H -4.553 -0.033 -2.123; H -1.206 0.595 -3.720; H -2.908 0.247 -4.068; H -1.872 -1.001 -3.354; C -0.238 -3.356 -1.527; C 0.913 -2.399 -1.736; O 0.997 -1.456 -0.698; H -1.184 -2.810 -1.508; H -0.128 -3.889 -0.581; H -0.280 -4.089 -2.336; H 0.800 -1.877 -2.693; H 1.861 -2.945 -1.770; C 1.516 2.724 -1.999; C 1.162 2.827 -0.534; O 1.078 1.561 0.068; H 2.473 2.216 -2.129; H 0.750 2.160 -2.535; H 1.589 3.718 -2.448; H 0.207 3.352 -0.413; H 1.923 3.403 0.003; C -2.426 -2.036 1.988; C -1.869 -0.687 2.384; O -0.655 -0.420 1.730; H -2.631 -2.061 0.916; H -1.714 -2.829 2.223; H -3.358 -2.237 2.520; H -2.591 0.103 2.149; H -1.684 -0.653 3.462"}}, {"species": "Ta(NtBu)(OEt)2", "name": "(tert-butylimido)diethoxotantalum", "formula": "C8H19NO2Ta", "spin": "doublet", "⟨S²⟩_in_ωB97M-V": 0.754, "starts_relaxed": {"by the learned potential": 48, "by DFT, until clearly higher": 2}, "in_PBE0-D3(BJ)": {"bonds_to_the_centre": [{"ligand": "NtBu", "count": 1, "distances_Å": {"Ta–N": 1.769}, "bond_order": 2.0, "relaxed_force_constant_N_per_m": 748, "ligand's_intrinsic_charge_e": -0.48}, {"ligand": "OEt", "count": 2, "distances_Å": {"Ta–O": 1.889}, "bond_order": 0.95, "relaxed_force_constant_N_per_m": 409, "ligand's_intrinsic_charge_e": -0.36}], "angles_degrees": {"N–Ta–O": [117, 118], "O–Ta–O": [125]}, "centre's_charge_e": {"intrinsic": 1.21, "Bader": 2.18}, "centre's_intrinsic_spin_population": 1.1, "dipole_moment_D": 0.55, "highest_filled_level_eV": -5.42, "orbital_gap_eV": 3.67, "zero_point_energy_kJ_per_mol": 699.9, "entropy_at_298_K_J_per_mol_K": 581, "strongest_harmonic_infrared_bands_[cm⁻¹,km/mol]": [[1177, 765], [1197, 103], [1352, 226], [3028, 165], [3130, 273]], "atoms_Å": "Ta 0.000 0.000 0.000; C 1.440 1.906 -3.160; C 2.130 0.945 -2.191; C 3.305 1.652 -1.516; C 2.636 -0.279 -2.954; N 1.185 0.523 -1.204; H 1.056 2.774 -2.621; H 0.600 1.409 -3.650; H 2.136 2.251 -3.927; H 4.041 1.980 -2.254; H 3.797 0.977 -0.813; H 2.954 2.525 -0.963; H 3.366 0.010 -3.714; H 3.109 -0.983 -2.267; H 1.804 -0.787 -3.446; C 2.146 1.976 2.285; C 0.939 1.231 2.805; O 0.256 0.551 1.789; H 2.656 2.492 3.101; H 2.850 1.288 1.815; H 1.849 2.716 1.539; H 0.239 1.923 3.284; H 1.238 0.500 3.563; C -1.503 -1.545 -2.979; C -2.191 -1.650 -1.638; O -1.464 -1.023 -0.618; H -1.367 -0.499 -3.261; H -2.098 -2.038 -3.751; H -0.520 -2.016 -2.945; H -2.331 -2.700 -1.361; H -3.184 -1.192 -1.680"}}, {"species": "OEt", "name": "ethoxyl radical", "formula": "C2H5O", "smiles": "CC[O]", "spin": "doublet", "⟨S²⟩_in_ωB97M-V": 0.754}], "run_times": ["search over shapes, conformers and spins, with the learned potential OrbMol-v2, 3 runs (8 to 39 atoms): 22 to 611 s each on 4 vCPUs (AMD EPYC).", "PBE0-D3(BJ) relaxations and vibrations, in the DFT code, 2 runs (31 to 39 atoms): 1,302 to 1,347 s each on 16 vCPUs (AMD EPYC).", "single points in four functionals, with PBE0's charges and bond orders, in the DFT code, 2 runs (31 to 39 atoms): 383 to 399 s each on 16 vCPUs (AMD EPYC).", "PBE0-D3(BJ) relaxations and vibrations, in the DFT code (8 atoms): 45 s on 4 vCPUs (AMD EPYC).", "single points in four functionals, with PBE0's charges and bond orders, in the DFT code (8 atoms): 31 s on 4 vCPUs (AMD EPYC).", "PBE0 single points without and with spin–orbit coupling, in the DFT code, 2 runs (31 to 39 atoms): 48 to 169 s each on 16 vCPUs (AMD EPYC).", "CCSD(T) in a triple-zeta basis, and MP2 in a quadruple-zeta one, in the DFT code, 2 runs (31 to 39 atoms): 155 to 525 s each on one H200.", "PBE0 single points without and with spin–orbit coupling, in the DFT code (8 atoms): 19 s on 4 vCPUs (AMD EPYC).", "CCSD(T) in a triple-zeta basis, and MP2 in a quadruple-zeta one, in the DFT code (8 atoms): 27 s on 8 vCPUs (AMD EPYC).", "PBE0-D3(BJ) single points of the two unrelaxed fragments, in the DFT code (31 atoms): 29 s on 16 vCPUs (AMD EPYC)."]}